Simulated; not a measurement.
{"material": "amorphous Nb₅₅Si₄₅ oxide", "family": "optical oxide films and glasses", "design": {"base": "Nb", "second": "Si", "second_percent": 45, "third": null, "third_percent": 0, "fourth": null, "fourth_percent": 0}, "nominal_atomic_percent": {"Nb": 16.79, "O": 69.47, "Si": 13.74}, "method": "The learned potential PET-MAD-S 1.6 cooled 6 melts of about 99 atoms (starting temperature 4000 to 4300 K) at 87 to 94 K/ps, with its pressure corrected to DFT's, to 45% of their starting temperature, and then to 300 K in a few ps. r²SCAN+rVV10 then relaxed each glass's atoms and volume at 0 K. Springs kept the hot anions from pairing. So fast a quench leaves more disorder than a real glass has, and the composition may really crystallise or unmix. VASP then calculated the cells in r²SCAN+rVV10 at one k-point, without spin. A cell counts as relaxed if no force is over 0.15 eV/Å. A learned potential proposes how the ions follow a strain or a field, and directions in which it slides are pinned. That can leave one cell's modulus a fifth too high. The moduli are Voigt's averages, an upper bound. Neighbours are counted within 1.32 times the cation's usual distance to its three nearest anions, and their means are over the cations. The mean bond length averages each kind of bond's median. The formation energy is from the elements' crystals and molecules, whose runs had their own cutoff and k-meshes, with no correction. The electrons' responses are plain r²SCAN's. The spectrum is of independent electrons on a finer mesh, with the empty bands raised by HSE06's shift. Tauc's line is fitted where α is 30,000 to 200,000 per cm, and no gap is given where it ends well below the cells' lowest transitions. The index is at 633 nm, from ε∞ in a finite field, with that spectrum's dispersion.", "check_against_measurements": {"summary": "Against measurements on dense films and bulk glasses of oxides and oxynitrides, this method's mean error, and its root-mean-square error in a change, were: density 1% low and 5% (45 cases); Young's modulus 18% low and 21% (29 cases); index 1% high and 3% (34 cases); dielectric constant κ 3% low and 37% (76 cases); Tauc gap 13% low and 23% (31 cases, and 1 with no value). Over amorphous materials of all sorts, they were 1% high and 2% for 50 bond lengths, and 1% high and 13% for 53 coordination numbers. No formation energy or thermal conductivity was compared.", "properties": {"density": {"bar": "met", "least_change_taken_as_resolved": "12%"}, "Young's modulus": {"bar": "missed, with an error in a change of 21% (23% among films), against a bar of 11% and 64% for predicting no change", "least_change_taken_as_resolved": "26%"}, "refractive index": {"bar": "missed, with an error in a change of 4.1% among films, against a bar of 3.5% and 19% for predicting no change", "least_change_taken_as_resolved": "7%"}, "dielectric constant κ": {"bar": "missed, with an error in a change of 37% (45% among films), against a bar of 15% and 90% for predicting no change", "least_change_taken_as_resolved": "57%"}, "Tauc gap": {"bar": "missed, with an error in a change of 23%, against a bar of 9% and 39% for predicting no change", "least_change_taken_as_resolved": "26%"}, "mean bond length": {"bar": "missed, with an error in a change of 2.7% among films, against a bar of 2% and 22% for predicting no change", "least_change_taken_as_resolved": "4%"}, "mean coordination number": {"bar": "missed, with an error in a change of 13% (15% among films), against a bar of 10% and 69% for predicting no change", "least_change_taken_as_resolved": "17%"}}}, "density_g_per_cm3": {"mean": 3.297, "standard_error": 0.109, "cells": 6}, "youngs_modulus_gpa": {"mean": 60.742, "standard_error": 3.762, "cells": 6}, "refractive_index": {"mean": 1.819, "standard_error": 0.022, "cells": 4}, "static_dielectric_constant": {"mean": 10.618, "standard_error": 0.827, "cells": 4}, "tauc_gap_ev": {"mean": 4.461, "standard_error": 0.039, "cells": 4}, "mean_coordination": {"mean": 4.736, "standard_error": 0.03, "cells": 6}, "mean_bond_length_angstrom": {"mean": 1.815, "standard_error": 0.003, "cells": 6}, "formation_energy_ev_per_atom": {"mean": -2.873, "standard_error": 0.004, "cells": 6}, "reuss_lower_bound_on_youngs_modulus_gpa": 49.555, "neighbours": {"Nb": {"O": {"number": 5.34, "median_distance_angstrom": 1.934}}, "O": {"Nb": {"number": 1.29, "median_distance_angstrom": 1.934}, "Si": {"number": 0.792, "median_distance_angstrom": 1.621}}, "Si": {"O": {"number": 4.0, "median_distance_angstrom": 1.621}}}, "spectrum": {"note": "Near and below the gap it includes the defect states that so fast a quench leaves.", "photon_energy_ev": [3.5, 4.0, 4.5, 5.0, 5.5, 6.0, 6.5, 7.0, 7.5], "epsilon_2": [0.0, 0.0, 0.039, 0.566, 2.026, 3.43, 3.689, 3.285, 2.883]}, "notes_on_the_results": {"remarks": ["HSE06's highest filled and lowest empty levels at Γ, which may be a defect's, lie 4.34, 4.22, 4.46, 4.37 eV apart in the cells. It puts the six levels on each side of the gap 1.10 eV further apart, on average, than r²SCAN does.", "Tauc's line is fitted to the cells' mean r²SCAN spectrum of independent electrons, raised by that much, where α is 30,000 to 200,000 cm⁻¹. α first reaches 10,000 cm⁻¹ at 4.65 eV and 100,000 cm⁻¹ at 5.15 eV.", "The cells' own indices are 1.845, 1.857, 1.756, 1.814, and those cells' mean density is 3.270 g/cm³."]}, "run_times": ["melt and quench on the learned potential PET-MAD-S 1.6 (with VASP's single points, to correct its pressure), 6 runs (98 to 102 atoms): 6,910 to 10,457 s each on 4 vCPUs (AMD EPYC, Intel Xeon).", "r²SCAN+rVV10 relaxation in VASP, 6 runs (98 to 102 atoms): 348 to 1,900 s each on 16 vCPUs (AMD EPYC).", "r²SCAN response to a field in VASP, 4 runs (98 to 102 atoms): 1,791 to 2,999 s each on 16 vCPUs (AMD EPYC, Intel Xeon).", "r²SCAN response to a field in VASP (again, by damped steps, as the Born charges had missed their sum rule), 2 runs (98 atoms): 3,100 to 5,458 s each on 16 vCPUs (AMD EPYC).", "r²SCAN+rVV10 force constants in VASP, 4 runs (98 to 102 atoms): 551 to 763 s each on 16 vCPUs (AMD EPYC).", "r²SCAN+rVV10 elastic constants in VASP, 6 runs (98 to 102 atoms): 782 to 1,632 s each on 16 vCPUs (AMD EPYC, Intel Xeon).", "HSE06 levels in VASP, 4 runs (98 to 102 atoms): 218 to 357 s each on 16 vCPUs (AMD EPYC, Intel Xeon).", "r²SCAN optical spectrum in VASP, 4 runs (98 to 102 atoms): 729 to 1,214 s each on 16 vCPUs (AMD EPYC, Intel Xeon)."]}